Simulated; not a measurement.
{"series": "Responses to fields and strains: Fluorite oxides with 4 La on cation sites and 2 anion vacancies, in a cell of 32 formula units, as a (111) film at 0% strain", "what_changes": "the host", "about": "These values are gathered from the members' own records, and the series may have further members that aren't given here. A pair of members is compared in the methods that have both. The methods disagree on it if two put it in opposite orders, each by more than any stated margin, and it's otherwise too close to tell if one is within that margin. Signs are counted likewise. A percentage is null where the mean size is within the margin. Agreement between methods doesn't show that they're right.", "quantities": [{"quantity": "the polar phase's static permittivity normal to the film", "methods_and_checks": ["DFT, for one domain at 0 K, from structures that the learned potential PET-MAD proposed. Each functional has its own relaxations. Against measurements, the static permittivity of stress-free cells in r²SCAN+rVV10 had errors of −31 to +145% (8 values) in HfO2 and its alloys and −11 to +27% (6 values) in ZrO2 and its alloys."], "members": [{"member": "Hf0.5Zr0.5O2", "note": "In LDA the polar cell lies 25% of the way from the pure phase to the antipolar phase, so its piezoelectric constants can be far from an undistorted one's.", "r²SCAN+rVV10": 26.5, "r²SCAN": 27.0, "PBEsol": 27.5, "LDA": 26.4}, {"member": "HfO2", "note": "In LDA the polar cell lies 25% of the way from the pure phase to the antipolar phase, so its piezoelectric constants can be far from an undistorted one's.", "r²SCAN+rVV10": 23.2, "r²SCAN": 23.8, "PBEsol": 24.1, "LDA": 22.8}, {"member": "ZrO2", "note": "In every method the polar cell lies 40 to 41% of the way from the pure phase to the tetragonal phase, so its piezoelectric constants can be far from an undistorted one's.", "r²SCAN+rVV10": 26.8, "r²SCAN": 27.9, "PBEsol": 28.3}], "agreement": {"margin": 0.3, "all methods": {"on_each_member's_sign": {"agree": 3, "disagree": 0}, "on_each_pair's_order": {"agree": 2, "disagree": 0, "too_close_to_tell": 1}}, "r²SCAN against r²SCAN+rVV10": {"on_each_member's_sign": {"agree": 3, "disagree": 0}, "on_each_pair's_order": {"agree": 2, "disagree": 0, "too_close_to_tell": 1}, "mean_difference": 0.733, "mean_absolute_difference_as_percent_of_the_mean_size": 2.9, "mean_absolute_difference_in_changes_between_members_as_percent_of_their_mean_size": 16.7}, "PBEsol against r²SCAN+rVV10": {"on_each_member's_sign": {"agree": 3, "disagree": 0}, "on_each_pair's_order": {"agree": 2, "disagree": 0, "too_close_to_tell": 1}, "mean_difference": 1.13, "mean_absolute_difference_as_percent_of_the_mean_size": 4.4, "mean_absolute_difference_in_changes_between_members_as_percent_of_their_mean_size": 16.7}, "LDA against r²SCAN+rVV10": {"on_each_member's_sign": {"agree": 2, "disagree": 0}, "on_each_pair's_order": {"agree": 1, "disagree": 0}, "mean_difference": -0.25, "mean_absolute_difference_as_percent_of_the_mean_size": 1.0, "mean_absolute_difference_in_changes_between_members_as_percent_of_their_mean_size": 9.1}}}, {"quantity": "the polar phase's e33, in C/m²", "methods_and_checks": ["DFT, for one domain at 0 K, from structures that the learned potential PET-MAD proposed. Each functional has its own relaxations. Signs are for an axis along the polarisation, as counted from the fluorite structure. This quantity wasn't checked against measurements in HfO2 or ZrO2."], "members": [{"member": "Hf0.5Zr0.5O2", "note": "In LDA the polar cell lies 25% of the way from the pure phase to the antipolar phase, so its piezoelectric constants can be far from an undistorted one's.", "r²SCAN": -0.17, "PBEsol": -0.45, "LDA": -0.53}, {"member": "HfO2", "note": "In LDA the polar cell lies 25% of the way from the pure phase to the antipolar phase, so its piezoelectric constants can be far from an undistorted one's.", "PBEsol": -0.27, "LDA": -0.22}, {"member": "ZrO2", "note": "In every method the polar cell lies 40 to 41% of the way from the pure phase to the tetragonal phase, so its piezoelectric constants can be far from an undistorted one's.", "r²SCAN": -0.45, "PBEsol": -0.25}]}, {"quantity": "the polar phase's d33 with its plane clamped, in pm/V", "methods_and_checks": ["DFT, for one domain at 0 K, from structures that the learned potential PET-MAD proposed. Each functional has its own relaxations. Signs are for an axis along the polarisation, as counted from the fluorite structure. This quantity wasn't checked against measurements in HfO2 or ZrO2."], "members": [{"member": "Hf0.5Zr0.5O2", "note": "In LDA the polar cell lies 25% of the way from the pure phase to the antipolar phase, so its piezoelectric constants can be far from an undistorted one's.", "r²SCAN": -2.88, "PBEsol": -1.85, "LDA": -1.42}, {"member": "HfO2", "note": "In LDA the polar cell lies 25% of the way from the pure phase to the antipolar phase, so its piezoelectric constants can be far from an undistorted one's.", "r²SCAN": -0.87, "PBEsol": -0.89, "LDA": -0.72}, {"member": "ZrO2", "note": "In every method the polar cell lies 40 to 41% of the way from the pure phase to the tetragonal phase, so its piezoelectric constants can be far from an undistorted one's.", "r²SCAN": -0.25, "PBEsol": 0.26}]}, {"quantity": "the tetragonal phase's static permittivity normal to the film, with its fourfold axis at about 55° to the film's normal", "methods_and_checks": ["DFT, for one domain at 0 K, from structures that the learned potential PET-MAD proposed. Each functional has its own relaxations. Against measurements, the static permittivity of stress-free cells in r²SCAN+rVV10 had errors of −31 to +145% (8 values) in HfO2 and its alloys and −11 to +27% (6 values) in ZrO2 and its alloys."], "members": [{"member": "Hf0.5Zr0.5O2", "note": "In every method the tetragonal cell has distorted with the cell's own period, and only 33 to 43% of the Hf and Zr that could have eight bonds keep them. That can halve its permittivity.", "r²SCAN+rVV10": 27.4, "r²SCAN": 29.3, "PBEsol": 29.5, "LDA": 30.1}, {"member": "HfO2", "note": "In r²SCAN+rVV10 it's nearer to the cubic phase than to the tetragonal one. In every method the tetragonal cell has distorted with the cell's own period, and only 33 to 52% of the Hf and Zr that could have eight bonds keep them. That can halve its permittivity.", "r²SCAN+rVV10": 26.7, "r²SCAN": 28.2, "PBEsol": 28.2, "LDA": 27.7}, {"member": "ZrO2", "note": "In r²SCAN+rVV10, r²SCAN and PBEsol the tetragonal cell has distorted with the cell's own period, and only 67 to 76% of the Hf and Zr that could have eight bonds keep them. That can halve its permittivity.", "r²SCAN+rVV10": 35.7, "r²SCAN": 38.9, "PBEsol": 37.3, "LDA": 31.7}], "agreement": {"margin": 0.3, "all methods": {"on_each_member's_sign": {"agree": 3, "disagree": 0}, "on_each_pair's_order": {"agree": 3, "disagree": 0}}, "r²SCAN against r²SCAN+rVV10": {"on_each_member's_sign": {"agree": 3, "disagree": 0}, "on_each_pair's_order": {"agree": 3, "disagree": 0}, "mean_difference": 2.2, "mean_absolute_difference_as_percent_of_the_mean_size": 7.3, "mean_absolute_difference_in_changes_between_members_as_percent_of_their_mean_size": 18.9}, "PBEsol against r²SCAN+rVV10": {"on_each_member's_sign": {"agree": 3, "disagree": 0}, "on_each_pair's_order": {"agree": 3, "disagree": 0}, "mean_difference": 1.73, "mean_absolute_difference_as_percent_of_the_mean_size": 5.8, "mean_absolute_difference_in_changes_between_members_as_percent_of_their_mean_size": 6.7}, "LDA against r²SCAN+rVV10": {"on_each_member's_sign": {"agree": 3, "disagree": 0}, "on_each_pair's_order": {"agree": 3, "disagree": 0}, "mean_difference": -0.1, "mean_absolute_difference_as_percent_of_the_mean_size": 8.6, "mean_absolute_difference_in_changes_between_members_as_percent_of_their_mean_size": 74.4}}}]}